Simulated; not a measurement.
{"material": "amorphous SrO on 4H-SiC", "family": "amorphous insulators on GaN and silicon carbide", "design": {"channel": "4H-SiC", "host": "Sr", "guest": null, "share": 0.1, "nitrogen": 0}, "what": "one periodic stack of amorphous SrO and 4H-SiC(0001), with two interfaces", "formula": "Sr47C120H24O59Si120", "method": "Quenched from the melt with the learned potential PET-MAD, and partly relaxed in r²SCAN with the channel's inner planes held. The barriers use this stack's line-up, HSE06 edges for the channel, and dielectric-dependent PBE0 edges for the vibrating glass. The channel is two mirrored halves, whose backs are capped with hydrogen and face each other across a gap.", "check_against_measurements": {"summary": "Barriers for holes were compared with 18 photoemission values from three groups, mostly of simple oxides on GaN. A change of insulator within one group's values was 0.63 eV off, against 1.03 eV for predicting no change, but among the metal oxides alone it was hardly better than predicting no change. Barriers for electrons failed the same check (1.6 eV off, no better than no change), and oxynitrides, the interface's own dipole and the other properties are unchecked.", "properties": {"barrier for holes": {"bar": "missed, with an error in a change of 0.63 eV, where 0.5 was allowed and predicting no change gives 1.03", "least_change_taken_as_resolved": "0.65 eV"}}, "failed": {"barrier for electrons": "an error in a change of 1.63 eV, against a bar of 0.50 and 1.60 for predicting no change"}}, "caveats": ["The hybrid's gaps of these glasses can miss those of real films by about 2 eV either way. Silica's is 9.9 eV against a measured 8.9 (Afanas'ev and Stesmans, 2000), and MgO's barriers on GaN are 2.3 eV for holes and 0.1 for electrons, against a measured 1.2 and 2.8 (Supardan and colleagues, 2019)."], "caution": "Some of these results are doubtful; see the notes after them.", "quench_ps": 13.8, "barriers_ev": {"electrons": 0.236, "holes": 0.752}, "r2scan_gap_at_one_k_point_ev": 1.32, "largest_force_left_ev_angstrom": 0.112, "structure_from_learned_potential": {"lattice_angstrom": [[9.228, 5.328, 0.0], [-9.228, 5.328, 0.0], [0.0, 0.0, 52.357]], "sites_fractional": [["Si", 0.0002, 0.501, 0.5157], ["Si", 0.165, 0.8333, 0.5242], ["Si", 0.998, 0.0008, 0.5247], ["Si", 0.1722, 0.3414, 0.5248], ["Si", 0.3326, 0.6671, 0.5249], ["Si", 0.3318, 0.1652, 0.5272], ["Si", 0.4987, 0.5044, 0.5251], ["Si", 0.667, 0.833, 0.5141], ["Si", 0.5097, 0.0052, 0.5239], ["Si", 0.6677, 0.3332, 0.5249], ["Si", 0.8399, 0.6744, 0.525], ["Si", 0.8326, 0.1708, 0.5246], ["C", 0.1683, 0.6686, 0.511], ["C", 0.3363, 0.0001, 0.513], ["C", 0.1665, 0.1688, 0.513], ["C", 0.3356, 0.5047, 0.5113], ["C", 0.4987, 0.8327, 0.511], ["C", 0.4996, 0.335, 0.5134], ["C", 0.6701, 0.6664, 0.5113], ["C", 0.8332, 0.0038, 0.5112], ["C", 0.6702, 0.1713, 0.5109], ["C", 0.8332, 0.504, 0.5117], ["C", 0.0016, 0.8371, 0.5114], ["C", 0.0007, 0.3332, 0.5113], ["Si", 0.1676, 0.6675, 0.4747], ["Si", 0.3338, 0.0012, 0.4764], ["Si", 0.1677, 0.1671, 0.4765], ["Si", 0.3337, 0.5002, 0.4757], ["Si", 0.4985, 0.8329, 0.4746], ["Si", 0.4986, 0.3325, 0.4767], ["Si", 0.6672, 0.6654, 0.4748], ["Si", 0.8343, 0.0018, 0.4747], ["Si", 0.6668, 0.1677, 0.4754], ["Si", 0.8325, 0.5007, 0.475], ["Si", 0.0007, 0.8345, 0.4757], ["Si", 0.0, 0.3325, 0.4748], ["C", 0.1667, 0.5, 0.4634], ["C", 0.3333, 0.8333, 0.4634], ["C", 0.1667, 1.0, 0.4634], ["C", 0.3333, 0.3333, 0.4634], ["C", 0.5, 0.6667, 0.4634], ["C", 0.5, 0.1667, 0.4634], ["C", 0.6667, 0.5, 0.4634], ["C", 0.8333, 0.8333, 0.4634], ["C", 0.6667, 1.0, 0.4634], ["C", 0.8333, 0.3333, 0.4634], ["C", 0.0, 0.6667, 0.4634], ["C", 0.0, 0.1667, 0.4634], ["Si", 0.1667, 0.5, 0.4272], ["Si", 0.3333, 0.8333, 0.4272], ["Si", 0.1667, 1.0, 0.4272], ["Si", 0.3333, 0.3333, 0.4272], ["Si", 0.5, 0.6667, 0.4272], ["Si", 0.5, 0.1667, 0.4272], ["Si", 0.6667, 0.5, 0.4272], ["Si", 0.8333, 0.8333, 0.4272], ["Si", 0.6667, 1.0, 0.4272], ["Si", 0.8333, 0.3333, 0.4272], ["Si", 0.0, 0.6667, 0.4272], ["Si", 0.0, 0.1667, 0.4272], ["C", 0.1667, 0.6667, 0.4152], ["C", 0.3333, 0.0, 0.4152], ["C", 0.1667, 0.1667, 0.4152], ["C", 0.3333, 0.5, 0.4152], ["C", 0.5, 0.8333, 0.4152], ["C", 0.5, 0.3333, 0.4152], ["C", 0.6667, 0.6667, 0.4152], ["C", 0.8333, 0.0, 0.4152], ["C", 0.6667, 0.1667, 0.4152], ["C", 0.8333, 0.5, 0.4152], ["C", 0.0, 0.8333, 0.4152], ["C", 0.0, 0.3333, 0.4152], ["Si", 0.1667, 0.6667, 0.3791], ["Si", 0.3333, 0.0, 0.3791], ["Si", 0.1667, 0.1667, 0.3791], ["Si", 0.3333, 0.5, 0.3791], ["Si", 0.5, 0.8333, 0.3791], ["Si", 0.5, 0.3333, 0.3791], ["Si", 0.6667, 0.6667, 0.3791], ["Si", 0.8333, 0.0, 0.3791], ["Si", 0.6667, 0.1667, 0.3791], ["Si", 0.8333, 0.5, 0.3791], ["Si", 0.0, 0.8333, 0.3791], ["Si", 0.0, 0.3333, 0.3791], ["C", 1.0, 0.5, 0.3672], ["C", 0.1667, 0.8333, 0.3672], ["C", 0.0, 0.0, 0.3672], ["C", 0.1667, 0.3333, 0.3672], ["C", 0.3333, 0.6667, 0.3672], ["C", 0.3333, 0.1667, 0.3672], ["C", 0.5, 0.5, 0.3672], ["C", 0.6667, 0.8333, 0.3672], ["C", 0.5, 1.0, 0.3672], ["C", 0.6667, 0.3333, 0.3672], ["C", 0.8333, 0.6667, 0.3672], ["C", 0.8333, 0.1667, 0.3672], ["Si", 1.0, 0.5, 0.3311], ["Si", 0.1667, 0.8333, 0.3311], ["Si", 0.0, 0.0, 0.3311], ["Si", 0.1667, 0.3333, 0.3311], ["Si", 0.3333, 0.6667, 0.3311], ["Si", 0.3333, 0.1667, 0.3311], ["Si", 0.5, 0.5, 0.3311], ["Si", 0.6667, 0.8333, 0.3311], ["Si", 0.5, 1.0, 0.3311], ["Si", 0.6667, 0.3333, 0.3311], ["Si", 0.8333, 0.6667, 0.3311], ["Si", 0.8333, 0.1667, 0.3311], ["C", 0.1667, 0.6667, 0.319], ["C", 0.3333, 0.0, 0.319], ["C", 0.1667, 0.1667, 0.319], ["C", 0.3333, 0.5, 0.319], ["C", 0.5, 0.8333, 0.319], ["C", 0.5, 0.3333, 0.319], ["C", 0.6667, 0.6667, 0.319], ["C", 0.8333, 0.0, 0.319], ["C", 0.6667, 0.1667, 0.319], ["C", 0.8333, 0.5, 0.319], ["C", 0.0, 0.8333, 0.319], ["C", 0.0, 0.3333, 0.319], ["H", 0.1667, 0.6667, 0.2986], ["H", 0.3333, 0.0, 0.2986], ["H", 0.1667, 0.1667, 0.2986], ["H", 0.3333, 0.5, 0.2986], ["H", 0.5, 0.8333, 0.2986], ["H", 0.5, 0.3333, 0.2986], ["H", 0.6667, 0.6667, 0.2986], ["H", 0.8333, 0.0, 0.2986], ["H", 0.6667, 0.1667, 0.2986], ["H", 0.8333, 0.5, 0.2986], ["H", 0.0, 0.8333, 0.2986], ["H", 0.0, 0.3333, 0.2986], ["Si", 0.0084, 0.5027, 0.9968], ["Si", 0.1658, 0.8384, 0.9979], ["Si", 0.0029, 0.0057, 0.9991], ["Si", 0.1823, 0.3385, 0.9981], ["Si", 0.341, 0.6726, 0.9988], ["Si", 0.3319, 0.1658, 0.0081], ["Si", 0.5016, 0.5028, 0.0095], ["Si", 0.6706, 0.8334, 0.9987], ["Si", 0.5056, 0.9995, 0.9995], ["Si", 0.6636, 0.329, 0.9977], ["Si", 0.8301, 0.6577, 0.9978], ["Si", 0.837, 0.1707, 0.997], ["C", 0.1713, 0.6722, 0.0104], ["C", 0.3358, 0.0005, 0.012], ["C", 0.1682, 0.1691, 0.0131], ["C", 0.3361, 0.5049, 0.0132], ["C", 0.5053, 0.8344, 0.0121], ["C", 0.5012, 0.3338, 0.0126], ["C", 0.6711, 0.6672, 0.0124], ["C", 0.8349, 0.0025, 0.011], ["C", 0.6695, 0.1687, 0.0112], ["C", 0.8344, 0.4952, 0.0103], ["C", 0.9967, 0.832, 0.0105], ["C", 0.0091, 0.3356, 0.0097], ["Si", 0.1669, 0.6676, 0.047], ["Si", 0.3332, 0.9986, 0.0487], ["Si", 0.1653, 0.1668, 0.049], ["Si", 0.3322, 0.5013, 0.0491], ["Si", 0.5014, 0.834, 0.0478], ["Si", 0.5012, 0.3332, 0.0497], ["Si", 0.6687, 0.6684, 0.0489], ["Si", 0.833, 0.0008, 0.0472], ["Si", 0.6686, 0.1674, 0.0473], ["Si", 0.8346, 0.4989, 0.0469], ["Si", 0.9988, 0.8321, 0.0471], ["Si", 0.0012, 0.3336, 0.0467], ["C", 0.1667, 0.5, 0.06], ["C", 0.3333, 0.8333, 0.06], ["C", 0.1667, 1.0, 0.06], ["C", 0.3333, 0.3333, 0.06], ["C", 0.5, 0.6667, 0.06], ["C", 0.5, 0.1667, 0.06], ["C", 0.6667, 0.5, 0.06], ["C", 0.8333, 0.8333, 0.06], ["C", 0.6667, 1.0, 0.06], ["C", 0.8333, 0.3333, 0.06], ["C", 0.0, 0.6667, 0.06], ["C", 0.0, 0.1667, 0.06], ["Si", 0.1667, 0.5, 0.0962], ["Si", 0.3333, 0.8333, 0.0962], ["Si", 0.1667, 1.0, 0.0962], ["Si", 0.3333, 0.3333, 0.0962], ["Si", 0.5, 0.6667, 0.0962], ["Si", 0.5, 0.1667, 0.0962], ["Si", 0.6667, 0.5, 0.0962], ["Si", 0.8333, 0.8333, 0.0962], ["Si", 0.6667, 1.0, 0.0962], ["Si", 0.8333, 0.3333, 0.0962], ["Si", 0.0, 0.6667, 0.0962], ["Si", 0.0, 0.1667, 0.0962], ["C", 0.1667, 0.6667, 0.1082], ["C", 0.3333, 0.0, 0.1082], ["C", 0.1667, 0.1667, 0.1082], ["C", 0.3333, 0.5, 0.1082], ["C", 0.5, 0.8333, 0.1082], ["C", 0.5, 0.3333, 0.1082], ["C", 0.6667, 0.6667, 0.1082], ["C", 0.8333, 0.0, 0.1082], ["C", 0.6667, 0.1667, 0.1082], ["C", 0.8333, 0.5, 0.1082], ["C", 0.0, 0.8333, 0.1082], ["C", 0.0, 0.3333, 0.1082], ["Si", 0.1667, 0.6667, 0.1443], ["Si", 0.3333, 0.0, 0.1443], ["Si", 0.1667, 0.1667, 0.1443], ["Si", 0.3333, 0.5, 0.1443], ["Si", 0.5, 0.8333, 0.1443], ["Si", 0.5, 0.3333, 0.1443], ["Si", 0.6667, 0.6667, 0.1443], ["Si", 0.8333, 0.0, 0.1443], ["Si", 0.6667, 0.1667, 0.1443], ["Si", 0.8333, 0.5, 0.1443], ["Si", 0.0, 0.8333, 0.1443], ["Si", 0.0, 0.3333, 0.1443], ["C", 1.0, 0.5, 0.1562], ["C", 0.1667, 0.8333, 0.1562], ["C", 0.0, 0.0, 0.1562], ["C", 0.1667, 0.3333, 0.1562], ["C", 0.3333, 0.6667, 0.1562], ["C", 0.3333, 0.1667, 0.1562], ["C", 0.5, 0.5, 0.1562], ["C", 0.6667, 0.8333, 0.1562], ["C", 0.5, 1.0, 0.1562], ["C", 0.6667, 0.3333, 0.1562], ["C", 0.8333, 0.6667, 0.1562], ["C", 0.8333, 0.1667, 0.1562], ["Si", 1.0, 0.5, 0.1924], ["Si", 0.1667, 0.8333, 0.1924], ["Si", 0.0, 0.0, 0.1924], ["Si", 0.1667, 0.3333, 0.1924], ["Si", 0.3333, 0.6667, 0.1924], ["Si", 0.3333, 0.1667, 0.1924], ["Si", 0.5, 0.5, 0.1924], ["Si", 0.6667, 0.8333, 0.1924], ["Si", 0.5, 1.0, 0.1924], ["Si", 0.6667, 0.3333, 0.1924], ["Si", 0.8333, 0.6667, 0.1924], ["Si", 0.8333, 0.1667, 0.1924], ["C", 0.1667, 0.6667, 0.2044], ["C", 0.3333, 0.0, 0.2044], ["C", 0.1667, 0.1667, 0.2044], ["C", 0.3333, 0.5, 0.2044], ["C", 0.5, 0.8333, 0.2044], ["C", 0.5, 0.3333, 0.2044], ["C", 0.6667, 0.6667, 0.2044], ["C", 0.8333, 0.0, 0.2044], ["C", 0.6667, 0.1667, 0.2044], ["C", 0.8333, 0.5, 0.2044], ["C", 0.0, 0.8333, 0.2044], ["C", 0.0, 0.3333, 0.2044], ["H", 0.1667, 0.6667, 0.2248], ["H", 0.3333, 0.0, 0.2248], ["H", 0.1667, 0.1667, 0.2248], ["H", 0.3333, 0.5, 0.2248], ["H", 0.5, 0.8333, 0.2248], ["H", 0.5, 0.3333, 0.2248], ["H", 0.6667, 0.6667, 0.2248], ["H", 0.8333, 0.0, 0.2248], ["H", 0.6667, 0.1667, 0.2248], ["H", 0.8333, 0.5, 0.2248], ["H", 0.0, 0.8333, 0.2248], ["H", 0.0, 0.3333, 0.2248], ["Sr", 0.0075, 0.3611, 0.8058], ["Sr", 0.0337, 0.573, 0.6423], ["O", 0.7669, 0.6549, 0.8448], ["O", 0.3225, 0.1524, 0.5578], ["O", 0.4204, 0.9446, 0.9147], ["Sr", 0.0967, 0.2918, 0.7078], ["O", 0.0893, 0.0245, 0.8586], ["O", 0.1725, 0.8657, 0.9673], ["O", 0.0178, 0.7106, 0.911], ["Sr", 0.3498, 0.2219, 0.6029], ["O", 0.0814, 0.3388, 0.8956], ["O", 0.4844, 0.1179, 0.6135], ["O", 0.8278, 0.4593, 0.6109], ["Sr", 0.3336, 0.4084, 0.8818], ["Sr", 0.0299, 0.1887, 0.5842], ["O", 0.842, 0.6781, 0.5557], ["O", 0.1514, 0.764, 0.6116], ["O", 0.859, 0.2329, 0.7255], ["O", 0.9727, 0.0535, 0.6797], ["Sr", 0.4948, 0.8199, 0.8815], ["O", 0.8655, 0.9864, 0.9154], ["O", 0.5068, 0.5322, 0.5553], ["O", 0.6884, 0.3384, 0.5552], ["Sr", 0.7161, 0.2894, 0.7562], ["O", 0.0111, 0.5291, 0.8351], ["O", 0.8328, 0.1741, 0.9661], ["O", 0.019, 0.5116, 0.966], ["O", 0.1109, 0.0696, 0.6183], ["Sr", 0.3451, 0.6897, 0.6974], ["Sr", 0.5094, 0.3876, 0.7194], ["Sr", 0.7129, 0.21, 0.5936], ["Sr", 0.4912, 0.5626, 0.9495], ["O", 0.3611, 0.9735, 0.854], ["Sr", 0.9291, 0.8755, 0.826], ["Sr", 0.259, 0.7547, 0.8279], ["Sr", 0.9479, 0.9755, 0.7714], ["O", 0.7576, 0.2733, 0.8002], ["O", 0.1748, 0.3673, 0.5548], ["Sr", 0.6831, 0.9043, 0.5735], ["O", 0.529, 0.6235, 0.9066], ["Sr", 0.5246, 0.2061, 0.8822], ["O", 0.4633, 0.1716, 0.7422], ["Sr", 0.8857, 0.7331, 0.7119], ["Sr", 0.3858, 0.1087, 0.9474], ["O", 0.345, 0.2059, 0.9093], ["Sr", 0.7426, 0.4315, 0.8355], ["O", 0.9625, 0.1257, 0.807], ["Sr", 0.2002, 0.9499, 0.8893], ["O", 0.5057, 0.4773, 0.6169], ["Sr", 0.3565, 0.5499, 0.5917], ["Sr", 0.2837, 0.1214, 0.8288], ["O", 0.8417, 0.1705, 0.5552], ["O", 0.3464, 0.6255, 0.8542], ["O", 0.0496, 0.4146, 0.6747], ["O", 0.6713, 0.8118, 0.9682], ["Sr", 0.028, 0.5158, 0.8799], ["Sr", 0.4421, 0.0437, 0.7023], ["Sr", 0.9349, 0.8452, 0.9418], ["Sr", 0.8319, 0.391, 0.6965], ["O", 0.5455, 0.0049, 0.5536], ["O", 0.5805, 0.2832, 0.6836], ["Sr", 0.0435, 0.2231, 0.9378], ["Sr", 0.3554, 0.8989, 0.5821], ["O", 0.7643, 0.4149, 0.8894], ["O", 0.6962, 0.9118, 0.8525], ["Sr", 0.041, 0.5487, 0.5804], ["O", 0.4968, 0.8005, 0.6065], ["O", 0.5524, 0.8745, 0.6712], ["O", 0.7265, 0.818, 0.7936], ["Sr", 0.0082, 0.2147, 0.6431], ["O", 0.8062, 0.0456, 0.6107], ["O", 0.2359, 0.3497, 0.9689], ["O", 0.6235, 0.3169, 0.9675], ["O", 0.4732, 0.3402, 0.8486], ["Sr", 0.5633, 0.6645, 0.8296], ["Sr", 0.6538, 0.9729, 0.9393], ["Sr", 0.6874, 0.0154, 0.8126], ["O", 0.1475, 0.8095, 0.5545], ["Sr", 0.6686, 0.5015, 0.5827], ["O", 0.4648, 0.8704, 0.7299], ["Sr", 0.3452, 0.9454, 0.7663], ["O", 0.2354, 0.8546, 0.6772], ["O", 0.4948, 0.991, 0.9693], ["Sr", 0.7424, 0.9907, 0.7058], ["Sr", 0.9254, 0.0937, 0.8746], ["O", 0.803, 0.6353, 0.9672], ["O", 0.7667, 0.5032, 0.7295], ["O", 0.4412, 0.8326, 0.7934], ["Sr", 0.0653, 0.9132, 0.6572], ["Sr", 0.6512, 0.4348, 0.6464], ["O", 0.3284, 0.6838, 0.5552], ["Sr", 0.6689, 0.8288, 0.6381], ["O", 0.3551, 0.6633, 0.9684], ["Sr", 0.761, 0.6544, 0.8882], ["O", 0.9685, 0.9874, 0.5549], ["Sr", 0.5536, 0.7518, 0.7592], ["O", 0.1023, 0.4146, 0.6091], ["O", 0.8615, 0.6542, 0.6658], ["O", 0.1442, 0.9371, 0.7922], ["Sr", 0.8229, 0.4562, 0.9383], ["O", 0.0282, 0.0385, 0.9692], ["Sr", 0.2226, 0.7242, 0.9396], ["Sr", 0.3991, 0.9098, 0.6405], ["Sr", 0.0258, 0.8639, 0.5874], ["O", 0.3457, 0.485, 0.7173], ["O", 0.7884, 0.8524, 0.7343]]}, "structure_after_r2scan": {"lattice_angstrom": [[9.228, 5.328, 0.0], [-9.228, 5.328, 0.0], [0.0, 0.0, 52.357]], "sites_fractional": [["Si", 0.0, 0.5002, 0.5158], ["Si", 0.1605, 0.8314, 0.5241], ["Si", 0.9981, 0.998, 0.5245], ["Si", 0.1683, 0.3358, 0.5253], ["Si", 0.3316, 0.6642, 0.5246], ["Si", 0.3339, 0.1674, 0.527], ["Si", 0.4972, 0.5067, 0.5249], ["Si", 0.6676, 0.8335, 0.5144], ["Si", 0.5037, 0.0029, 0.5246], ["Si", 0.6696, 0.3325, 0.5249], ["Si", 0.8349, 0.67, 0.525], ["Si", 0.8274, 0.1658, 0.5247], ["C", 0.1676, 0.6678, 0.5111], ["C", 0.333, 0.999, 0.513], ["C", 0.1661, 0.1669, 0.513], ["C", 0.3312, 0.5004, 0.5114], ["C", 0.4987, 0.8326, 0.5114], ["C", 0.5016, 0.3371, 0.5137], ["C", 0.6682, 0.6663, 0.511], ["C", 0.834, 0.0029, 0.5111], ["C", 0.6657, 0.1673, 0.5112], ["C", 0.8331, 0.5024, 0.5115], ["C", 0.9977, 0.8335, 0.5113], ["C", 0.9979, 0.331, 0.5119], ["Si", 0.1674, 0.6671, 0.4748], ["Si", 0.3332, 0.0009, 0.4766], ["Si", 0.1678, 0.1667, 0.4766], ["Si", 0.3327, 0.4991, 0.4758], ["Si", 0.4988, 0.8329, 0.4748], ["Si", 0.4992, 0.333, 0.4768], ["Si", 0.6671, 0.6656, 0.4747], ["Si", 0.8342, 0.0014, 0.4747], ["Si", 0.6657, 0.1668, 0.4757], ["Si", 0.8328, 0.5007, 0.4749], ["Si", 1.0, 0.8338, 0.4757], ["Si", 0.9995, 0.3322, 0.4751], ["C", 0.1667, 0.5, 0.4634], ["C", 0.3333, 0.8333, 0.4634], ["C", 0.1667, 1.0, 0.4634], ["C", 0.3333, 0.3333, 0.4634], ["C", 0.5, 0.6667, 0.4634], ["C", 0.5, 0.1667, 0.4634], ["C", 0.6667, 0.5, 0.4634], ["C", 0.8333, 0.8333, 0.4634], ["C", 0.6667, 1.0, 0.4634], ["C", 0.8333, 0.3333, 0.4634], ["C", 0.0, 0.6667, 0.4634], ["C", 0.0, 0.1667, 0.4634], ["Si", 0.1667, 0.5, 0.4272], ["Si", 0.3333, 0.8333, 0.4272], ["Si", 0.1667, 1.0, 0.4272], ["Si", 0.3333, 0.3333, 0.4272], ["Si", 0.5, 0.6667, 0.4272], ["Si", 0.5, 0.1667, 0.4272], ["Si", 0.6667, 0.5, 0.4272], ["Si", 0.8333, 0.8333, 0.4272], ["Si", 0.6667, 1.0, 0.4272], ["Si", 0.8333, 0.3333, 0.4272], ["Si", 0.0, 0.6667, 0.4272], ["Si", 0.0, 0.1667, 0.4272], ["C", 0.1667, 0.6667, 0.4152], ["C", 0.3333, 0.0, 0.4152], ["C", 0.1667, 0.1667, 0.4152], ["C", 0.3333, 0.5, 0.4152], ["C", 0.5, 0.8333, 0.4152], ["C", 0.5, 0.3333, 0.4152], ["C", 0.6667, 0.6667, 0.4152], ["C", 0.8333, 0.0, 0.4152], ["C", 0.6667, 0.1667, 0.4152], ["C", 0.8333, 0.5, 0.4152], ["C", 0.0, 0.8333, 0.4152], ["C", 0.0, 0.3333, 0.4152], ["Si", 0.1667, 0.6667, 0.3791], ["Si", 0.3333, 0.0, 0.3791], ["Si", 0.1667, 0.1667, 0.3791], ["Si", 0.3333, 0.5, 0.3791], ["Si", 0.5, 0.8333, 0.3791], ["Si", 0.5, 0.3333, 0.3791], ["Si", 0.6667, 0.6667, 0.3791], ["Si", 0.8333, 0.0, 0.3791], ["Si", 0.6667, 0.1667, 0.3791], ["Si", 0.8333, 0.5, 0.3791], ["Si", 0.0, 0.8333, 0.3791], ["Si", 0.0, 0.3333, 0.3791], ["C", 1.0, 0.5, 0.3672], ["C", 0.1667, 0.8333, 0.3672], ["C", 0.0, 0.0, 0.3672], ["C", 0.1667, 0.3333, 0.3672], ["C", 0.3333, 0.6667, 0.3672], ["C", 0.3333, 0.1667, 0.3672], ["C", 0.5, 0.5, 0.3672], ["C", 0.6667, 0.8333, 0.3672], ["C", 0.5, 1.0, 0.3672], ["C", 0.6667, 0.3333, 0.3672], ["C", 0.8333, 0.6667, 0.3672], ["C", 0.8333, 0.1667, 0.3672], ["Si", 1.0, 0.5, 0.3311], ["Si", 0.1667, 0.8333, 0.3311], ["Si", 0.0, 0.0, 0.3311], ["Si", 0.1667, 0.3333, 0.3311], ["Si", 0.3333, 0.6667, 0.3311], ["Si", 0.3333, 0.1667, 0.3311], ["Si", 0.5, 0.5, 0.3311], ["Si", 0.6667, 0.8333, 0.3311], ["Si", 0.5, 1.0, 0.3311], ["Si", 0.6667, 0.3333, 0.3311], ["Si", 0.8333, 0.6667, 0.3311], ["Si", 0.8333, 0.1667, 0.3311], ["C", 0.1667, 0.6667, 0.319], ["C", 0.3333, 0.0, 0.319], ["C", 0.1667, 0.1667, 0.319], ["C", 0.3333, 0.5, 0.319], ["C", 0.5, 0.8333, 0.319], ["C", 0.5, 0.3333, 0.319], ["C", 0.6667, 0.6667, 0.319], ["C", 0.8333, 0.0, 0.319], ["C", 0.6667, 0.1667, 0.319], ["C", 0.8333, 0.5, 0.319], ["C", 0.0, 0.8333, 0.319], ["C", 0.0, 0.3333, 0.319], ["H", 0.1667, 0.6667, 0.2986], ["H", 0.3333, 0.0, 0.2986], ["H", 0.1667, 0.1667, 0.2986], ["H", 0.3333, 0.5, 0.2986], ["H", 0.5, 0.8333, 0.2986], ["H", 0.5, 0.3333, 0.2986], ["H", 0.6667, 0.6667, 0.2986], ["H", 0.8333, 0.0, 0.2986], ["H", 0.6667, 0.1667, 0.2986], ["H", 0.8333, 0.5, 0.2986], ["H", 0.0, 0.8333, 0.2986], ["H", 0.0, 0.3333, 0.2986], ["Si", 0.0039, 0.4993, 0.9974], ["Si", 0.1621, 0.8336, 0.998], ["Si", 0.0001, 0.0008, 0.9992], ["Si", 0.1776, 0.3355, 0.9984], ["Si", 0.3369, 0.6712, 0.9988], ["Si", 0.3293, 0.1642, 0.0083], ["Si", 0.4993, 0.501, 0.0092], ["Si", 0.667, 0.8309, 0.9987], ["Si", 0.5032, 0.9983, 0.9996], ["Si", 0.659, 0.3257, 0.9982], ["Si", 0.8263, 0.6538, 0.9982], ["Si", 0.8334, 0.1674, 0.9971], ["C", 0.1679, 0.669, 0.0107], ["C", 0.3326, 0.9984, 0.0118], ["C", 0.1651, 0.1664, 0.0131], ["C", 0.3337, 0.503, 0.0129], ["C", 0.5023, 0.8328, 0.012], ["C", 0.4984, 0.3323, 0.0133], ["C", 0.6684, 0.6654, 0.0126], ["C", 0.8327, 1.0, 0.0109], ["C", 0.667, 0.1664, 0.0115], ["C", 0.8312, 0.4923, 0.0107], ["C", 0.9942, 0.8287, 0.0106], ["C", 0.0055, 0.3328, 0.0099], ["Si", 0.1663, 0.6672, 0.047], ["Si", 0.3326, 0.9984, 0.0485], ["Si", 0.1647, 0.1661, 0.049], ["Si", 0.3321, 0.5011, 0.049], ["Si", 0.501, 0.8339, 0.0476], ["Si", 0.5008, 0.333, 0.0499], ["Si", 0.668, 0.668, 0.0488], ["Si", 0.8324, 0.0001, 0.047], ["Si", 0.6685, 0.167, 0.0473], ["Si", 0.834, 0.4979, 0.047], ["Si", 0.9981, 0.831, 0.047], ["Si", 0.0006, 0.3329, 0.0466], ["C", 0.1667, 0.5, 0.06], ["C", 0.3333, 0.8333, 0.06], ["C", 0.1667, 1.0, 0.06], ["C", 0.3333, 0.3333, 0.06], ["C", 0.5, 0.6667, 0.06], ["C", 0.5, 0.1667, 0.06], ["C", 0.6667, 0.5, 0.06], ["C", 0.8333, 0.8333, 0.06], ["C", 0.6667, 1.0, 0.06], ["C", 0.8333, 0.3333, 0.06], ["C", 0.0, 0.6667, 0.06], ["C", 0.0, 0.1667, 0.06], ["Si", 0.1667, 0.5, 0.0962], ["Si", 0.3333, 0.8333, 0.0962], ["Si", 0.1667, 1.0, 0.0962], ["Si", 0.3333, 0.3333, 0.0962], ["Si", 0.5, 0.6667, 0.0962], ["Si", 0.5, 0.1667, 0.0962], ["Si", 0.6667, 0.5, 0.0962], ["Si", 0.8333, 0.8333, 0.0962], ["Si", 0.6667, 1.0, 0.0962], ["Si", 0.8333, 0.3333, 0.0962], ["Si", 0.0, 0.6667, 0.0962], ["Si", 0.0, 0.1667, 0.0962], ["C", 0.1667, 0.6667, 0.1082], ["C", 0.3333, 0.0, 0.1082], ["C", 0.1667, 0.1667, 0.1082], ["C", 0.3333, 0.5, 0.1082], ["C", 0.5, 0.8333, 0.1082], ["C", 0.5, 0.3333, 0.1082], ["C", 0.6667, 0.6667, 0.1082], ["C", 0.8333, 0.0, 0.1082], ["C", 0.6667, 0.1667, 0.1082], ["C", 0.8333, 0.5, 0.1082], ["C", 0.0, 0.8333, 0.1082], ["C", 0.0, 0.3333, 0.1082], ["Si", 0.1667, 0.6667, 0.1443], ["Si", 0.3333, 0.0, 0.1443], ["Si", 0.1667, 0.1667, 0.1443], ["Si", 0.3333, 0.5, 0.1443], ["Si", 0.5, 0.8333, 0.1443], ["Si", 0.5, 0.3333, 0.1443], ["Si", 0.6667, 0.6667, 0.1443], ["Si", 0.8333, 0.0, 0.1443], ["Si", 0.6667, 0.1667, 0.1443], ["Si", 0.8333, 0.5, 0.1443], ["Si", 0.0, 0.8333, 0.1443], ["Si", 0.0, 0.3333, 0.1443], ["C", 1.0, 0.5, 0.1562], ["C", 0.1667, 0.8333, 0.1562], ["C", 0.0, 0.0, 0.1562], ["C", 0.1667, 0.3333, 0.1562], ["C", 0.3333, 0.6667, 0.1562], ["C", 0.3333, 0.1667, 0.1562], ["C", 0.5, 0.5, 0.1562], ["C", 0.6667, 0.8333, 0.1562], ["C", 0.5, 1.0, 0.1562], ["C", 0.6667, 0.3333, 0.1562], ["C", 0.8333, 0.6667, 0.1562], ["C", 0.8333, 0.1667, 0.1562], ["Si", 1.0, 0.5, 0.1924], ["Si", 0.1667, 0.8333, 0.1924], ["Si", 0.0, 0.0, 0.1924], ["Si", 0.1667, 0.3333, 0.1924], ["Si", 0.3333, 0.6667, 0.1924], ["Si", 0.3333, 0.1667, 0.1924], ["Si", 0.5, 0.5, 0.1924], ["Si", 0.6667, 0.8333, 0.1924], ["Si", 0.5, 1.0, 0.1924], ["Si", 0.6667, 0.3333, 0.1924], ["Si", 0.8333, 0.6667, 0.1924], ["Si", 0.8333, 0.1667, 0.1924], ["C", 0.1667, 0.6667, 0.2044], ["C", 0.3333, 0.0, 0.2044], ["C", 0.1667, 0.1667, 0.2044], ["C", 0.3333, 0.5, 0.2044], ["C", 0.5, 0.8333, 0.2044], ["C", 0.5, 0.3333, 0.2044], ["C", 0.6667, 0.6667, 0.2044], ["C", 0.8333, 0.0, 0.2044], ["C", 0.6667, 0.1667, 0.2044], ["C", 0.8333, 0.5, 0.2044], ["C", 0.0, 0.8333, 0.2044], ["C", 0.0, 0.3333, 0.2044], ["H", 0.1667, 0.6667, 0.2248], ["H", 0.3333, 0.0, 0.2248], ["H", 0.1667, 0.1667, 0.2248], ["H", 0.3333, 0.5, 0.2248], ["H", 0.5, 0.8333, 0.2248], ["H", 0.5, 0.3333, 0.2248], ["H", 0.6667, 0.6667, 0.2248], ["H", 0.8333, 0.0, 0.2248], ["H", 0.6667, 0.1667, 0.2248], ["H", 0.8333, 0.5, 0.2248], ["H", 0.0, 0.8333, 0.2248], ["H", 0.0, 0.3333, 0.2248], ["Sr", 0.9272, 0.2895, 0.8013], ["Sr", 0.981, 0.5655, 0.6462], ["O", 0.7275, 0.6128, 0.8468], ["O", 0.3371, 0.166, 0.5576], ["O", 0.4022, 0.9319, 0.9141], ["Sr", 0.0233, 0.2463, 0.7094], ["O", 0.0503, 0.0064, 0.8579], ["O", 0.1665, 0.8537, 0.9673], ["O", 0.9814, 0.6773, 0.911], ["Sr", 0.3042, 0.1752, 0.6027], ["O", 0.0486, 0.3189, 0.8974], ["O", 0.4385, 0.0698, 0.6133], ["O", 0.7782, 0.4233, 0.6136], ["Sr", 0.2906, 0.3724, 0.8822], ["Sr", 0.9964, 0.1634, 0.5843], ["O", 0.8227, 0.6608, 0.5558], ["O", 0.1101, 0.724, 0.6108], ["O", 0.7782, 0.1755, 0.7256], ["O", 0.9073, 0.0294, 0.6796], ["Sr", 0.4561, 0.7913, 0.8792], ["O", 0.8479, 0.9722, 0.9164], ["O", 0.5052, 0.5456, 0.5548], ["O", 0.6992, 0.3395, 0.5551], ["Sr", 0.6325, 0.2274, 0.7556], ["O", 0.955, 0.456, 0.8339], ["O", 0.8278, 0.1699, 0.9662], ["O", 0.0119, 0.5062, 0.9666], ["O", 0.0625, 0.0338, 0.6193], ["Sr", 0.2726, 0.6291, 0.6962], ["Sr", 0.4312, 0.3275, 0.7182], ["Sr", 0.6678, 0.175, 0.5926], ["Sr", 0.4751, 0.5514, 0.9504], ["O", 0.3073, 0.9208, 0.8539], ["Sr", 0.8581, 0.8491, 0.8295], ["Sr", 0.1966, 0.6934, 0.827], ["Sr", 0.862, 0.8798, 0.7722], ["O", 0.6793, 0.214, 0.7996], ["O", 0.163, 0.3487, 0.5556], ["Sr", 0.6341, 0.8605, 0.5735], ["O", 0.4915, 0.5878, 0.9068], ["Sr", 0.4786, 0.164, 0.882], ["O", 0.3844, 0.1092, 0.7401], ["Sr", 0.8064, 0.6691, 0.7103], ["Sr", 0.366, 0.0885, 0.9465], ["O", 0.2931, 0.1645, 0.9087], ["Sr", 0.6966, 0.3869, 0.8336], ["O", 0.872, 0.0527, 0.8015], ["Sr", 0.1504, 0.9175, 0.8883], ["O", 0.4522, 0.4219, 0.6142], ["Sr", 0.3194, 0.5171, 0.5912], ["Sr", 0.2377, 0.0675, 0.8273], ["O", 0.8244, 0.1558, 0.5552], ["O", 0.3065, 0.5852, 0.8541], ["O", 0.9944, 0.3917, 0.6768], ["O", 0.6652, 0.807, 0.9683], ["Sr", 0.9817, 0.4765, 0.8789], ["Sr", 0.3763, 0.9847, 0.7002], ["Sr", 0.9164, 0.8305, 0.9419], ["Sr", 0.7524, 0.3222, 0.6953], ["O", 0.5244, 0.9963, 0.5549], ["O", 0.5054, 0.233, 0.6818], ["Sr", 0.0344, 0.2055, 0.9381], ["Sr", 0.3256, 0.8612, 0.5823], ["O", 0.7199, 0.3676, 0.8918], ["O", 0.6676, 0.8983, 0.8532], ["Sr", 0.9828, 0.5043, 0.5832], ["O", 0.465, 0.7652, 0.608], ["O", 0.4919, 0.8364, 0.6721], ["O", 0.6379, 0.7346, 0.795], ["Sr", 0.9625, 0.2022, 0.6429], ["O", 0.7673, 0.025, 0.6102], ["O", 0.2279, 0.3444, 0.969], ["O", 0.6111, 0.3106, 0.9685], ["O", 0.4301, 0.3054, 0.8471], ["Sr", 0.5022, 0.577, 0.8304], ["Sr", 0.6403, 0.9649, 0.939], ["Sr", 0.6081, 0.9481, 0.8113], ["O", 0.1355, 0.8054, 0.5543], ["Sr", 0.6307, 0.471, 0.5815], ["O", 0.3869, 0.8084, 0.729], ["Sr", 0.2633, 0.8812, 0.7644], ["O", 0.1632, 0.7987, 0.6752], ["O", 0.4924, 0.992, 0.9694], ["Sr", 0.6701, 0.9333, 0.7076], ["Sr", 0.8894, 0.0777, 0.8759], ["O", 0.7947, 0.6254, 0.9679], ["O", 0.6904, 0.4387, 0.7274], ["O", 0.3621, 0.7745, 0.7913], ["Sr", 0.0114, 0.897, 0.6588], ["Sr", 0.5953, 0.4031, 0.646], ["O", 0.331, 0.6787, 0.5549], ["Sr", 0.6435, 0.8244, 0.6405], ["O", 0.3469, 0.662, 0.9683], ["Sr", 0.718, 0.6018, 0.8899], ["O", 0.9725, 0.9819, 0.5548], ["Sr", 0.4659, 0.6809, 0.7586], ["O", 0.0662, 0.3843, 0.6095], ["O", 0.7957, 0.6418, 0.6635], ["O", 0.0784, 0.8804, 0.7937], ["Sr", 0.8107, 0.4325, 0.9393], ["O", 0.0254, 0.0271, 0.9692], ["Sr", 0.2019, 0.7033, 0.9388], ["Sr", 0.3426, 0.8612, 0.6398], ["Sr", 0.9935, 0.8346, 0.5871], ["O", 0.2736, 0.4341, 0.7201], ["O", 0.7096, 0.7821, 0.7341]]}, "definitions": "The barrier for holes is the channel's valence edge less the insulator's, and that for electrons is the insulator's conduction edge less the channel's. By our own rule, the glass's valence edge passes over one filled level for every 20 anions, which in oxides usually puts it 0.2 to 0.7 eV under the highest, and with nitrogen can put it further. Its conduction edge passes over up to as many empty levels that are spread over fewer than ten atoms.", "notes_on_the_results": {"known_limit": "Against 12 measured cases on GaN and SiC, ten of this method's conduction edges were within about 0.8 eV, as often high as low. MgO's was about 3 eV too low, and that of an oxide of Al and Ti 1.5 eV too high. So a change in the barrier for electrons between insulators was no better than predicting none. "}, "run_times": ["r²SCAN and HSE06 on the channel's crystal (8 atoms): 8 s on 16 vCPUs (Intel Xeon).", "melt, quench and vibrations of the glass with PET-MAD, 6 runs (100 atoms): 852 to 1,405 s each on 4 vCPUs (AMD EPYC, Intel Xeon).", "r²SCAN relaxation of the glass in the DFT code, 6 runs (100 atoms): 129 to 1,080 s each on 16 vCPUs (AMD EPYC, Intel Xeon).", "levels of the glass in the DFT code, once with HSE06 and twice with dielectric-dependent PBE0, 6 runs (100 atoms): 289 to 394 s each on 16 vCPUs (AMD EPYC, Intel Xeon).", "melt and quench of the insulator on the channel with PET-MAD, 10 runs (274 atoms): 671 to 1,560 s each on 16 vCPUs (AMD EPYC, Intel Xeon).", "r²SCAN relaxation of the stack in the DFT code, 10 runs (370 atoms): 240 to 787 s each on 16 vCPUs (AMD EPYC, Intel Xeon)."]}